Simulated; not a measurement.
{"formula": "NiP2TeO8", "space_group": "P-1", "property": "band gap and magnetic moments under pressure", "method": {"name": "r²SCAN+U (U = 2.4 eV on Ni), from cells of slightly less and more volume with the shape and atoms relaxed, at 0 K", "program": "dft", "known_error": "In our tests of r²SCAN on nine mostly stiff crystals without moments, the gap's dE/d ln V was on average 1.0 eV from the measured one and its dE/dP 7 meV per GPa, though a soft crystal's error per GPa can be many times that, and those tests say nothing of a magnet's slopes."}, "notes": ["The slopes leave out spin–orbit coupling, which can change them.", "The remaining notes are on the crystal's structure and ground state.", "In our tests on oxides of divalent Mn or Ni, the gap in r²SCAN with a U was mostly too narrow, by up to 1.8 eV.", "r²SCAN+U can choose the wrong magnetic order, or give one to a crystal that really has none."], "caution": "The crystal's structure or ground state is in some doubt; see the notes after the results.", "values": {"gap_slope_with_pressure_meV_per_GPa": -78.5, "gap_slope_with_log_volume_eV": 1.32, "least_direct_gap_slope_with_log_volume_eV": 1.35, "log_moment_slope_with_log_volume": 0.0, "hydrostatic_bulk_modulus_GPa": 16.8}, "structure": {"cell": {"a": 4.858, "b": 6.917, "c": 9.611, "alpha": 88.35, "beta": 84.17, "gamma": 87.68}, "sites": [["Ni", "2i", 0.0946, 0.1939, 0.2727], ["P", "2i", 0.1275, 0.7611, 0.4025], ["P", "2i", 0.3448, 0.7249, 0.9099], ["Te", "2i", 0.4042, 0.2753, 0.8026], ["O", "2i", 0.1424, 0.7652, 0.5568], ["O", "2i", 0.1681, 0.2753, 0.6305], ["O", "2i", 0.185, 0.8903, 0.8454], ["O", "2i", 0.2611, 0.9359, 0.3193], ["O", "2i", 0.2461, 0.5386, 0.8391], ["O", "2i", 0.2685, 0.6992, 0.0704], ["O", "2i", 0.333, 0.5948, 0.3347], ["O", "2i", 0.3436, 0.2595, 0.1106]], "relaxed_in": "r²SCAN+U (U = 2.4 eV on Ni)", "starting_structure": "a calculated one from the Alexandria database"}, "ground_state": {"method": "r²SCAN+U", "program": "dft", "energy_above_hull_meV_per_atom": 57, "band_gap_eV": 3.72, "band_gap_with_spin_orbit_eV": 3.71, "magnetic_order": "antiferromagnetic", "kind_of_order_is_decided_in_this_method": false}, "notes_on_the_results": {"notes": ["With 2% less and more volume (steps of 0.02 in ln V), and the shape and atoms relaxed, in the same magnetic order, the pressure changes by +0.36 and −0.31 GPa, which is a bulk modulus of 16.8 GPa. Each 1% of volume changes a by 0.29%, b by 0.58% and c by 0.12%, and the angles too.", "The r²SCAN+U gap changes by −30 meV when squeezed and by +22 meV when stretched, so dE/d ln V is 1.32 eV and dE/dP is −78.5 meV per GPa.", "The least direct gap changes by −31 meV when squeezed and by +23 meV when stretched, so its dE/d ln V is 1.35 eV and its dE/dP is −80.4 meV per GPa.", "The integral of the spin density's size, which is 0.17 μB per atom, changes by 0.00% when squeezed and by 0.00% when stretched, so d ln m/d ln V is 0.00.", "The remaining notes are on the crystal's structure and ground state.", "The magnetic order is undecided, since the lowest states are too close to rank with confidence."]}, "run_times": {"this_property": ["r²SCAN+U relaxation in a fixed cell, 9 runs (24 atoms, 120 k-points, spin-polarised): from 2.4 min (5 steps) to 4.5 min (9 steps) on 16 vCPUs (AMD EPYC), summing to 34 min.", "r²SCAN+U single point with band energies, 3 runs (24 atoms, 120 k-points, spin-polarised): from 68 s (bands at 85 k-points) to 77 s (bands at 64 k-points) on 16 vCPUs (AMD EPYC), summing to 3.7 min.", "Together these used 10 vCPU-hours."]}}